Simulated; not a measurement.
{"formula": "Li2HPO4", "space_group": "Pmn2_1", "property": "refractive index and optical absorption", "method": {"name": "r²SCAN by independent particles, moved to HSE06's gap, without excitons, local fields, phonons or spin–orbit coupling", "program": "dft", "known_error": "In our tests on 54 crystals with direct gaps over 1.2 eV, it missed the refractive index measured below the gap by 3% on average, while Abbe numbers were about a quarter too high, and absorption near the edge was often only half the measured."}, "notes": ["The onsets share the error of HSE06's gap. In our tests on 19 crystals other than halides to which it gave over 6 eV, HSE06 missed the measured gap, mostly an edge of absorption, by 0.65 eV on average, and was usually too narrow.", "The remaining notes are on the crystal's structure and ground state.", "The gap in r²SCAN is typically 20 to 30% too narrow, by our tests."], "structure": {"cell": {"a": 6.441, "b": 5.146, "c": 4.75}, "sites": [["Li", "4b", 0.2373, 0.1652, 0], ["H", "2a", 0, 0.4939, 0.4141], ["P", "2a", 0, 0.6642, 0.9897], ["O", "2a", 0, 0.3784, 0.9152], ["O", "2a", 0, 0.6706, 0.3392], ["O", "4b", 0.1962, 0.8075, 0.9041]], "relaxed_in": "r²SCAN", "starting_structure": "a calculated one from the Alexandria database"}, "values": {"refractive_index_at_long_wavelengths": 1.54, "electronic_permittivity": 2.36, "refractive_index_at_589_nm": 1.55, "refractive_index_at_589_nm_by_polarisation": {"along a": 1.55, "along b": 1.55, "along c": 1.53}, "birefringence_at_long_wavelengths": 0.019, "birefringence_at_589_nm": 0.019, "abbe_number": 84, "onset_of_direct_absorption_at_1_per_μm_eV": 7.85, "onset_above_band_gap_eV": 0.73, "onset_of_direct_absorption_at_10_per_μm_eV": 8.79, "direct_absorption_at_589_nm_per_μm": 0, "efficiency_of_an_ideal_solar_cell_0.5_μm_thick_by_direct_absorption_percent": 0.0}, "ground_state": {"method": "r²SCAN", "program": "dft", "energy_above_hull_meV_per_atom": 35, "magnetic_order": "none"}, "notes_on_the_results": {"notes": ["Every transition is moved up by 1.20 eV, which makes the least direct gap 7.19 eV, as in HSE06. The band gap in HSE06 is 7.11 eV, and without phonons nothing is absorbed between the two.", "The transition across r²SCAN's least direct gap, at Γ, is forbidden or nearly so: its Kane energy 2|p|²/m is under 0.01 eV. The first transition at that point whose mean Kane energy is 1 eV or more lies 1.01 eV higher.", "Direct absorption that is under 1 per μm, but can still matter in a thick piece, begins at the least direct gap of 7.19 eV.", "Some polarisation reaches 1 per μm at 7.69 eV, and at 8.18 eV all of them do, a spread of 0.48 eV. By axis, it is first reached at 7.69 eV along a, 8.11 eV along b and 8.18 eV along c.", "Up to 14 eV, the mean ε₂, smoothed by 0.1 eV, has peaks of 2.6 at 11.3 eV and 2.8 at 12.8 eV."]}, "run_times": {"this_property": ["HSE06 single point with band energies (16 atoms, 36 k-points, bands at 6 k-points): 12 s on 16 vCPUs (Intel Xeon).", "r²SCAN single point with independent-particle optics (16 atoms, 96 k-points, 48-point k-mesh for the optics, 78 bands, k·p interpolation between the k-points): 51 s on 4 vCPUs (Intel Xeon).", "r²SCAN single point with independent-particle optics (16 atoms, 96 k-points, 1 k-point for the optics, 29 empty bands): 18 s on 4 vCPUs (Intel Xeon).", "Together these used 7.8 vCPU-minutes."]}}